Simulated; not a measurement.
{"film": "amorphous Ga₂O₃", "guest": "Zr", "method": "Plane-wave PAW DFT in our DFT code, at Γ, in fixed periodic cells with one added atom of the guest. Many starts were proposed by a learned potential, and r²SCAN found every structure here, with a cutoff of 330 eV, coarse grids and a held total spin. Energies are single points at those structures, with a free spin and the program's search for lower electronic states, in r²SCAN, r²SCAN+rVV10 and PBEsol at 570 eV, and in HSE06 and DD-PBE0 at 510 eV. (The cutoffs are smooth, and the program's warnings quote their upper ends, 10% higher.) Another method may prefer another site, spin or path than r²SCAN's. DD-PBE0 is PBE0 with 1/ε∞ of exact exchange, here 0.29. A full shell with a wide gap was tested for a magnetic state only in r²SCAN. There is no spin–orbit coupling, and no thermal or zero-point term. A cell's highest filled and lowest empty Kohn–Sham levels are given where they lie at the guest, shifted for its images, which can put them outside the gap.", "cells": "The film is modelled by 6 periodic cells, with no surface, which were chosen from 8 for a low energy and a wide gap. First the learned potential PET-MAD-S 1.6 quenched them from the melt at a median rate of about 50 K/ps, with springs to keep hot anions from pairing. r²SCAN, in an earlier build of our DFT code, then aged each by keeping whichever of over 100 local disturbances lowered it, and r²SCAN+rVV10 relaxed it to zero stress. This record uses 2 of them.", "check_against_measurements": "We found no measured energy of solution or charge level to check these against. Ten ions' bonds in silica, two silicate glasses and As₂Se₃ were a mean of 3.7% from those in X-ray absorption, and mostly too long, which missed our mark of 3%. The measured ions have compensating charges nearby, which these lack, and six are in a glass of another composition.", "known_errors": "Cells scatter by a median 0.14 eV, and in 10 trials another seed's first search moved the stablest energy by a mean of 0.15 eV (each about 6% of a typical one), and at worst by 0.65 eV. In cells four times as large, 9 energies at charge +1 moved by a mean of 0.02 eV (about 1%), 16 at +2 by 0.10 eV (2%), and 10 at higher charges by 0.25 eV (5%), and at worst by 0.53 eV. About a tenth of charged sites have a potential that is centred away from the guest, and can be further off. VASP's r²SCAN, at the same structures, differed from 21 energies of solution by a mean of 0.04 eV (1.5%). A search twice as hard found a site over 0.1 eV lower for 16 of 81 charges, and ended that much higher for 3. Real films have rarer and deeper sites, and other defects, than a few small cells do, and their density may differ.", "film_alone": {"atoms_in_a_cell": {"Ga": 42, "O": 63}, "density_g_per_cm3": 5.33, "r²SCAN_permittivity_at_Γ_as_a_median_of_three_cells": {"static": 11.27, "optical": 3.47}, "gap_at_Γ_eV": {"r²SCAN": 2.6, "r²SCAN+rVV10": 2.55, "PBEsol": 1.95, "HSE06": 3.78, "DD-PBE0": 4.93}}, "definitions": "An energy of solution is that of moving one atom from its own crystal (hcp Zr, relaxed in each semilocal method on a dense mesh), or from the vacuum, to the lowest site found in a cell. Any electrons go to or from the middle of that method's gap. A real contact sets another Fermi level, and each eV higher adds the charge × 1 eV, so a negative energy needn't mean that the metal dissolves. A charge is the whole cell's, and needn't be the guest's oxidation state. Its images are corrected by Kumagai and Oba's scheme. Charges from 0 to +4 were tried. A learned potential relaxed over 100 starts in a cell, in its voids and its bonds, and at each charge r²SCAN relaxed the lowest few and some others. In cell 1 r²SCAN also started from low sites found there for Pt, Sn and Ti. In cell 2 r²SCAN also started from low sites found there for Sn, Ru and Pt. The guest replaces no atom, so a slow reaction with the film could end lower. A charge has values only if r²SCAN leaves no loose electron, hole or spin in the film in at least half of the cells, though the film's own bonds may take up or give a pair of electrons. A level under 0 or over the gap lies in a band. Two of the film's atoms count as bonded up to 0.33 Å over their covalent radii's sum, unless both are Si, Ge, B or P and they share two or more N, O or C neighbours. A bond is listed as broken or made only if their distance also changes by over 0.5 Å, and a metal's contacts with metals, Si or Ge aren't listed.", "stablest_charge_at_mid-gap": {"r²SCAN": "+4", "r²SCAN+rVV10": "+4", "PBEsol": "+4", "HSE06": "+4", "DD-PBE0": "+4"}, "its_mean_energy_of_solution_eV": {"from_its_crystal": {"r²SCAN": -7.68, "r²SCAN+rVV10": -7.95, "PBEsol": -7.54}, "from_the_free_atom": {"r²SCAN": -13.35, "r²SCAN+rVV10": -13.91, "PBEsol": -14.33, "HSE06": -14.3, "DD-PBE0": -14.67}}, "references'_moments_μB": {"the_free_atom": 4.0}, "methods_agree_on": {"the_sign_from_its_crystal": true, "the_sign_from_the_free_atom": true}, "by_charge": {"+4": {"mean_from_its_crystal_eV": {"r²SCAN": -7.68, "r²SCAN+rVV10": -7.95, "PBEsol": -7.54}, "mean_from_the_free_atom_eV": {"r²SCAN": -13.35, "r²SCAN+rVV10": -13.91, "PBEsol": -14.33, "HSE06": -14.3, "DD-PBE0": -14.67}, "r²SCAN_lowest_sites": {"cell 1": {"from_its_crystal_eV": -7.52, "charge_correction_in_that_eV": 2.46, "film's_bonds_changed": {"broken": {"Ga–O": 21}, "made": {"Ga–O": 15}}, "neighbours_Å": "O 1.97, O 1.99, O 2.06, O 2.09, O 2.16, O 2.33", "guest's_Bader_charge_e": 2.7, "cell's_moment_μB": 0, "atoms_within_3.6_Å_of_the_guest_xyz": "O 1.51 1.25 -0.13; O -1.58 1.20 -0.12; O -0.79 -1.86 0.39; O 0.43 -0.91 -1.83; O -0.18 0.42 2.11; O 1.85 -0.94 1.05; Ga -0.47 -2.47 -1.46; Ga 3.09 0.07 0.01; Ga 1.50 -0.53 2.81; Ga -2.93 0.74 -1.31; Ga -1.26 3.04 -0.26; O -2.43 -0.83 -2.07; Ga 0.42 -3.12 1.13; Ga 0.53 2.20 2.57; Ga 1.65 2.94 -0.75; O -0.03 3.16 -1.59; O -0.35 3.33 1.30"}, "cell 2": {"from_its_crystal_eV": -7.84, "charge_correction_in_that_eV": 2.15, "film's_bonds_changed": {"broken": {"Ga–O": 12}, "made": {"Ga–O": 15}}, "neighbours_Å": "O 2.08, O 2.10, O 2.14, O 2.16, O 2.18, O 2.19", "guest's_Bader_charge_e": 2.75, "cell's_moment_μB": 0, "atoms_within_3.6_Å_of_the_guest_xyz": "O -0.90 0.42 1.83; O -1.76 0.75 -0.87; O 0.46 2.05 -0.44; O 0.09 -0.98 -1.92; O 2.06 -0.13 0.71; O -0.94 -1.84 0.73; Ga 0.21 -2.77 -1.64; Ga -1.50 -1.23 2.60; O 1.22 -3.06 -0.10; Ga 2.48 1.41 1.65; Ga -3.27 -0.33 -0.51; Ga -2.02 2.57 -0.64; Ga 1.11 2.58 -2.12; Ga -2.49 1.41 2.18; O 1.52 1.02 -3.10"}}}}, "charges_with_no_value": {"0": "In r²SCAN an electron lies in the film, away from the guest, in most or all of the cells.", "+1": "In r²SCAN an electron lies in the film, away from the guest, in most or all of the cells.", "+2": "In r²SCAN an electron lies in the film, away from the guest, in most or all of the cells.", "+3": "In r²SCAN an electron lies in the film, away from the guest, in most or all of the cells."}, "run_times": ["the guest's starting places, by geometry alone, 2 runs: 5 to 7 s each on 4 vCPUs (AMD EPYC 9755).", "relaxations with a learned potential, and not DFT, 20 runs (106 atoms): 4 to 20 s each on one shared H100.", "relaxations at each charge, in r²SCAN at the searches' cutoff, in our DFT code, 2 runs (106 atoms): 80 to 92 s each on one H100.", "relaxations at each charge, in r²SCAN at the searches' cutoff, in our DFT code, 4 runs (106 atoms): 2 to 144 s each on 4 vCPUs (AMD EPYC 9755).", "single points in r²SCAN, then r²SCAN+rVV10, then PBEsol, with the search for lower states, in our DFT code, 4 runs (105 to 106 atoms): 54 to 148 s each on 8 vCPUs (AMD EPYC, AMD EPYC 9755).", "single points in HSE06, then DD-PBE0, with the search for lower states, in our DFT code, 2 runs (105 atoms): 13 s each on one H200.", "relaxations of the film with the guest taken out, in r²SCAN at the searches' cutoff, in our DFT code, 2 runs (105 atoms): 125 to 265 s each on 4 vCPUs (AMD EPYC 9755).", "single points in r²SCAN, with the search for lower states, in our DFT code, 2 runs (105 atoms): 56 to 58 s each on 8 vCPUs (AMD EPYC 9755).", "single points in HSE06, then DD-PBE0, with the search for lower states, in our DFT code, 2 runs (106 atoms): 16 to 21 s each on one H100.", "the free atom in r²SCAN, in our DFT code (1 atoms): 1,480 s on 8 vCPUs (AMD EPYC 9755).", "the free atom in r²SCAN+rVV10, in our DFT code (1 atoms): 1,393 s on 8 vCPUs (AMD EPYC 9755).", "the free atom in PBEsol, in our DFT code (1 atoms): 1,204 s on 8 vCPUs (AMD EPYC 9755).", "the free atom in HSE06, in our DFT code (1 atoms): 2,988 s on 8 vCPUs (AMD EPYC 9755).", "the free atom in DD-PBE0, in our DFT code (1 atoms): 1,739 s on 8 vCPUs (AMD EPYC 9755).", "the guest's own crystal, relaxed in r²SCAN, in our DFT code (2 atoms): 22 s on 8 vCPUs (AMD EPYC 9755).", "the guest's own crystal, relaxed in r²SCAN+rVV10, in our DFT code (2 atoms): 23 s on 8 vCPUs (AMD EPYC 9755).", "the guest's own crystal, relaxed in PBEsol, in our DFT code (2 atoms): 19 s on 8 vCPUs (AMD EPYC 9755)."]}